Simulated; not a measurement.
{"formula": "NbZnGaAl", "space_group": "I-4m2", "property": "electric field gradients and quadrupole couplings", "method": {"name": "r²SCAN", "program": "dft", "known_error": "In our tests on 74 crystals, 83 quadrupole couplings of various elements lay typically 10% from the measured ones, and within 25% four times in five, though small ones can be far off."}, "notes": ["The gradients are for atoms at rest. Vzz is the tensor's principal value of largest size. A coupling is the size of eQVzz/h, for the isotope's tabulated quadrupole moment Q (Stone, IAEA, INDC(NDS)-0833, 2021)."], "caution": "Some of these results are doubtful; see the notes after them.", "structure": {"cell": {"a": 3.744, "c": 8.939}, "sites": [["Nb", "2a", 0, 0, 0], ["Zn", "2c", 0, 0.5, 0.25], ["Ga", "2b", 0, 0, 0.5], ["Al", "2d", 0, 0.5, 0.75]], "relaxed_in": "r²SCAN", "starting_structure": "a calculated one from the Alexandria database"}, "values": {"sites": {"Nb": {"Vzz_1e21_V_per_m2": -5.34, "asymmetry": 0.0, "isotope": "93Nb", "quadrupole_coupling_size_MHz": 41.3, "highest_NQR_line_MHz": 6.88}, "Zn": {"Vzz_1e21_V_per_m2": -2.28, "asymmetry": 0.0, "isotope": "67Zn", "quadrupole_coupling_size_MHz": 6.73, "highest_NQR_line_MHz": 2.02}, "Ga": {"Vzz_1e21_V_per_m2": 12.6, "asymmetry": 0.0, "isotope": "69Ga", "quadrupole_coupling_size_MHz": 52.1, "highest_NQR_line_MHz": 26.1}, "Al": {"Vzz_1e21_V_per_m2": -1.13, "asymmetry": 0.0, "Vzz_axis": "along c", "isotope": "27Al", "quadrupole_coupling_size_MHz": 4.02, "highest_NQR_line_MHz": 1.2}}}, "ground_state": {"method": "r²SCAN", "program": "dft", "energy_above_hull_meV_per_atom": 80, "magnetic_order": "none"}, "notes_on_the_results": {"notes": ["By Löwdin's projections, Al's p orbital along the axis of Vzz holds 0.80 electrons, and the two across it 0.87 each on average. These counts move charge from anions to cations, so they compare only between sites with like neighbours, and to about 0.03 electron. In our tests an imbalance of under 0.2 electron followed the gradient poorly.", "At Nb, Zn and Ga, a coarser mesh of k-points may change the gradient by up to a quarter, or by 0.04 × 10²¹ V/m² where it is small."]}, "run_times": {"this_property": ["r²SCAN single point with electric field gradients (4 atoms, 16,200 k-points): 26 s on 16 vCPUs (AMD EPYC).", "r²SCAN single point with electric field gradients (4 atoms, 6,561 k-points): 33 s on 4 vCPUs (AMD EPYC).", "r²SCAN single point (4 atoms, 3,888 k-points): 24 s on 4 vCPUs (AMD EPYC).", "Together these used 11 vCPU-minutes."]}}